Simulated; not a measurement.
{"formula": "Sc3ZrO", "space_group": "P4/mmm", "property": "optical response and colour of a metal", "method": {"name": "r²SCAN", "program": "dft", "known_error": "In our tests on 21 metals, its reflectance near 633 nm missed the measured one by 4 percentage points in the median, but by 19 to 28 in copper, TiN and AuAl₂, and in an earlier test by 38 in VN."}, "notes": ["The spectrum is that of independent particles, without local fields or spin–orbit coupling. The free electrons' damping isn't calculated, but taken as 0.1 eV. The transitions between bands are smeared by 0.1 eV, and their lifetimes, which would smooth peaks and dips, are left out.", "A reflectance is a flat surface's at normal incidence, and the colour is that of its mirror reflection in daylight. They and ε are means over polarisations. The film is free-standing and has that mean ε, and the sunlight is AM1.5G. The sphere is far smaller than the wavelength, and a value for a range is a mean over photon energy. The dip is the lowest clear local minimum from 390 to 750 nm, and its place is only rough.", "These are the figures of the magnetic order that is given, and can change much with that order. The plasma energy and colour can be far off if the moments are false.", "The lowest plasmon is taken as the first energy at which ε₁ rises through zero with an ε₂ under 2, or under 5 if that zero is sharp. The strongest peak of energy loss can lie far higher.", "The remaining notes are on the crystal's structure and ground state.", "r²SCAN can give a metal moments that are too large, or that the real one lacks, and can choose the wrong order."], "caution": "The crystal's structure or ground state is in some doubt; see the notes after the results.", "structure": {"cell": {"a": 4.634, "c": 4.398}, "sites": [["Sc", "1a", 0, 0, 0], ["Sc", "2e", 0, 0.5, 0.5], ["Zr", "1c", 0.5, 0.5, 0], ["O", "1b", 0, 0, 0.5]], "relaxed_in": "r²SCAN", "starting_structure": "a calculated one from the Alexandria database"}, "values": {"unscreened_plasma_energy_of_free_electrons_eV": 2.37, "least_unscreened_plasma_energy_over_polarisations_eV": 2.25, "polarisation_of_plasmon_and_onset": "along c", "lowest_plasmon_eV": 7.73, "interband_onset_eV": null, "reflectance_percent": {"450 nm": 48, "550 nm": 47, "633 nm": 52, "650 nm": 53}, "permittivity_at_633_nm": {"ε1": -2.1, "ε2": 15}, "dip_in_reflectance": {"wavelength_nm": 510, "reflectance_percent": 42}, "interband_ε2": {"0.5 eV": 42, "0.75 eV": 30, "1 eV": 27, "1.25 eV": 28, "1.5 eV": 19, "2 eV": 14, "3 eV": 9.6, "5 eV": 5.5}, "plasmonic_quality_−ε1/ε2_at_633_nm": 0.14, "colour_CIELAB": {"L*": 74, "a*": 5, "b*": 1, "C*": 5}, "sunlight_absorbed_by_an_opaque_piece_percent": 48, "daylight_through_a_10_nm_film_percent": 35, "width_of_hyperbolic_range_eV": 0.0, "absorption_of_a_small_sphere_in_water_um2_per_um3": {"400 to 700 nm": 20, "700 to 1350 nm": 6.4}, "mean_interband_ε2_from_800_to_2500_nm": 28}, "ground_state": {"method": "r²SCAN", "program": "dft", "energy_above_hull_meV_per_atom": 110, "magnetic_order": "antiferromagnetic"}, "notes_on_the_results": {"notes": ["The free electrons' plasma energy is 2.37 eV (2.2 across c and 2.6 along c). The plasmon is given for light polarised along c, where the crystal conducts best. That polarisation's ε₁ first rises through zero at 1.00 eV, but with an ε₂ of 20 that is too damped to count as a plasmon. The lowest zero that is sharp, or has little loss, is the plasmon at 7.73 eV. By axis, the lowest plasmons are: 7.76 eV (a zero at 0.65 eV is too damped) across c and 7.73 eV (a zero at 1.00 eV is too damped) along c.", "For light polarised along c, the ε₂ of the transitions between bands is already over 1 at 0.3 eV, the lowest energy that is looked at, so no onset is given. A clear window, in which it stays under 1 just above the plasmon, is looked for only where the plasmon lies under 5 eV.", "At 633 nm, by axis, ε is −3.3 + 16i across c and 0.29 + 13i along c. Depending on the polarisation, it reflects 55% across c and 47% along c, a contrast of 8 points.", "The absorption of a small sphere of it in water has no strong, clear peak between 0.5 and 5 eV, but rises to 92 μm² per μm³ by 5 eV. The sphere's plasmon needs ε₁ near −3.5 and a small ε₂.", "From 1.28 eV to 2.40 eV, ε₁ is negative for one polarisation and positive for another, and that is the widest of several such stretches. But to count as hyperbolic it has to be larger in size than ε₂ in both, and no such range is 0.05 eV wide. Within that stretch it comes nearest at 2.20 eV, where ε is −2.9 + 12i across c and 2.7 + 12i along c.", "The remaining notes are on the crystal's structure and ground state.", "The crystal's relaxation began in space group Pm-3m with 5 atoms in the primitive cell, and didn't keep that symmetry.", "Another structure of this formula, one from Alexandria in space group Cm, lies 74 meV per atom below the crystal.", "Against the structure on which the magnetic orders were first compared, the lowest one's relaxation strains the crystal by up to 3.4%."]}, "run_times": {"this_property": ["r²SCAN single point with independent-particle optics (10 atoms, 512 k-points, 148 bands, k·p interpolation between the k-points, spin-polarised): 53 s on 16 vCPUs (AMD EPYC)."]}}